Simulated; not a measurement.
{"formula": "Rb2HgNiF6", "space_group": "Fm-3m", "property": "magnetic ground state among collinear orders", "method": {"name": "r²SCAN+U (U = 2.4 eV on Ni)", "program": "dft", "known_error": "On oxides and halides with a U in our tests, it told rightly whether a magnet has a net moment or is an antiferromagnet in 158 of 184, missed measured ordered moments by 0.3 μB on average, and gave an order to 10 of 11 that really have none. Its competing phases and elements may have used any of our builds. Put on one zero, their energies agreed within 0.13 meV per atom in nine of ten, but about one magnetic run in fifty ended in another state."}, "notes": ["The moments are spins alone, and a site's is that within a sphere whose radius is about 0.4 of its atom's shortest bond.", "The values with spin–orbit coupling rest on a further run, with no atom moved and the spins started along c. All the others leave it out.", "In our tests on five chlorides and bromides, the gap in r²SCAN with a U was up to 1.5 eV too narrow. We have tested no fluoride, whose gap may be several eV too narrow."], "caution": "Some of these results are doubtful; see the notes after them.", "structure": {"cell": {"a": 8.587}, "sites": [["Rb", "8c", 0.25, 0.25, 0.25], ["Hg", "4a", 0, 0, 0], ["Ni", "4b", 0.5, 0.5, 0.5], ["F", "24e", 0.2663, 0, 0]], "relaxed_in": "r²SCAN+U (U = 2.4 eV on Ni)", "starting_structure": "a calculated one from the Alexandria database"}, "values": {"magnetic_order": "antiferromagnetic", "kind_of_order_is_decided_in_this_method": true, "net_moment_μB_per_formula_unit": 0.0, "site_moments_μB": {"Ni": [1.73, -1.73]}, "with_spin_orbit": {"sizes_of_spin_moments_μB": {"Ni": 1.73}}, "without_it_on_the_same_k_points": {"sizes_of_spin_moments_μB": {"Ni": 1.73}}, "list_of_orders": [{"order": "the ground state's order (spins opposed in 2/3 of the Ni–Ni pairs at 6.07 Å)", "energy_meV_per_magnetic_atom": -10.3}, {"order": "spins opposed in half of the Ni–Ni pairs at 6.07 Å", "energy_meV_per_magnetic_atom": -6.8}, {"order": "parallel spins", "energy_meV_per_magnetic_atom": 0}, {"order": "no moments", "energy_meV_per_magnetic_atom": 2531}]}, "ground_state": {"method": "r²SCAN+U", "program": "dft", "energy_above_hull_meV_per_atom": 0}, "notes_on_the_results": {"notes": ["By their coarse meshes of k-points, the list's energies can be several meV off.", "Spins are opposed in 2/3 of the Ni–Ni pairs at 6.07 Å and in none at 8.59 Å. The spins form alternating (100) layers, 4.3 Å apart. With its spins parallel, the net moment is 2.00 μB per formula unit, which counts the spin outside the spheres too.", "This is the lowest state found from four collinear starts. The list's distances and energies, per Ni, are from rougher runs with fewer k-points, on the structure relaxed from parallel spins. With the full k-points, and relaxed only where that promised a gain, this state lies 10.3 meV per Ni below parallel spins. Relaxing this order promised next to no gain, so its structure is the one to which the parallel start relaxed. In the list, the state at +2531 is a metal."]}}